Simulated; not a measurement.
{"formula": "Th4UO10", "space_group": "R-3m", "property": "Bader charges", "method": {"name": "r²SCAN+U (U = 1 eV on uranium), with Bader's analysis of the density", "program": "our DFT code", "known_error": "In our tests on over 100 crystals, our DFT code's and VASP's mean charges of an element differed by 0.01 e in the median, and by about 0.3 e at most, in perchlorates, where our DFT code's match a calculation with all the electrons."}, "notes": ["Sites are numbered by element in the order of the structure's list, and are given only where an element's atoms differ by 0.05 e or more.", "A Bader charge is not an oxidation state: in a salt it's usually smaller, and in an alloy it also counts how the atoms share the space.", "Our own script averages the atoms' charges, and gives any maximum of the density on a bond between two like atoms of a non-metal or metalloid to those atoms.", "The values leave out spin–orbit coupling.", "The remaining notes are on the crystal's structure and ground state.", "The ground state's moments on uranium are the spins alone, without the orbital moments that spin–orbit coupling brings. The real moments on uranium, and their order, may be quite different, or they may vanish.", "In our tests on UO₂, CeO₂ and CeF₃, the gap in r²SCAN+U was about 1 to 3 eV too narrow (against the measured gaps in Chen and Kaltsoyannis, J. Phys. Chem. C 126, 11426, 2022; Lukens et al., Chemical Science, 2023; and Itoh et al., Journal of Luminescence, 2009).", "With spin–orbit coupling a gap in r²SCAN+U is usually too narrow, so it needn't be nearer the real one than the gap without.", "r²SCAN+U can choose the wrong magnetic order, or give one to a crystal that really has none."], "caution": "The crystal's structure or ground state is in some doubt; see the notes after the results.", "values": {"mean_charges_e": {"Th": 2.77, "U": 2.64, "O": -1.37}, "charges_of_unlike_sites_e": {"O1": -1.37, "O2": -1.39, "O3": -1.39, "O4": -1.34, "O5": -1.39}, "mean_basin_volumes_Å3": {"Th": 17.1, "U": 16.4, "O": 13.2}}, "structure": {"cell": {"a": 3.941, "c": 48.389}, "sites": [["Th", "6c", 0, 0, 0.2003], ["Th", "6c", 0, 0, 0.3992], ["U", "3a", 0, 0, 0], ["O", "6c", 0, 0, 0.0491], ["O", "6c", 0, 0, 0.1499], ["O", "6c", 0, 0, 0.2506], ["O", "6c", 0, 0, 0.3492], ["O", "6c", 0, 0, 0.4496]], "relaxed_in": "r²SCAN+U (U = 1 eV on uranium)", "starting_structure": "a calculated one from the Alexandria database"}, "ground_state": {"method": "r²SCAN+U", "program": "our DFT code", "energy_above_hull_meV_per_atom": 8, "magnetic_order": "ferromagnetic", "kind_of_order_is_decided_in_this_method": false}, "notes_on_the_results": {"notes": ["The remaining notes are on the crystal's structure and ground state.", "The magnetic order is undecided, since the lowest states are too close to rank with confidence.", "An order of the f orbitals strains the crystal by up to 0.5% and shifts atoms by up to 0.03 Å, which is averaged out in the structure that is given."]}, "run_times": {"this_property": ["Our DFT code, r²SCAN+U single point with Bader charges (15 atoms, 200 k-points, spin-polarised): 45 s on 16 vCPUs (Intel Xeon)."]}}